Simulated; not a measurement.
{"material": "CuS on Si(110)", "family": "metallic compounds on silicon and germanium", "design": {"semiconductor": "Si", "face": "(110)", "contact": "CuS"}, "name": "CuS on Si(110)", "semiconductor": "Si", "semiconductor_face": "(110)", "contact": "CuS", "contact_structure": "relaxed from COD 9009723", "contact_space_group": "P6_3/mmc", "spin": "none, so any magnetic order is left out", "terminating_element": null, "segregated_element": null, "method": "Periodic cells of alternating semiconductor and contact, each with two interfaces and its own orientation of the contact, which takes the strain. The learned potential PET-MAD chose each cell's endings and arrangement. Our DFT code then relaxed all but the semiconductor's middle in r²SCAN (PAW, 480 eV). A barrier joins r²SCAN's Fermi level to the bulk's HSE06 band edges through the electrostatic potential in that middle, with spin–orbit coupling in the valence edge. It and the interface energy are means of the cell's two interfaces. The interface energy is against the bulk semiconductor and the strained contact, whose strain energy is the learned potential's, at the chemical potentials given, which are in the middle of any range that is left free, and against the pure element for any added atoms. That with no reservoir has each cell at the potentials that favour it least, of those that the two crystals allow. A relaxation has settled once its forces are under 0.12 eV/Å and the next step promises under 0.03 eV, or once they are under 0.35 eV/Å and two steps have gained under 0.03 eV.", "check_against_measurements": {"summary": "This method failed its comparison with measurements on such contacts. Against published barriers of 12 compound contacts on Si and Ge, half of them sputtered nitrides and most with one reading, it was 0.30 eV off (root mean square). The difference between two contacts was 0.36 eV off, which is worse than the 0.26 eV of predicting none, and had the right sign in only 7 of 18 pairs that differ by 0.2 eV or more. Three of the nitrides, including the worst miss, had an amorphous layer at the interface, which the calculation lacks, but it fails without them too. SiGe and interface energies are unchecked. So these values are this method's, and aren't known to be a real contact's.", "properties": {}}, "notes": ["with one cell, the barrier is that of the arrangement found, and another search could give a different one", "every interface is clean and at 0 K; the search lets the outer 3 to 4 Å of each crystal mix, which for a reactive metal can take up most or all of the contact, as that may be only 11 Å thick", "the search is short and can miss the lowest arrangement, and the barriers have no image lowering or band bending", "the k-mesh is shifted to leave out the zone's centre, so states at a band's very edge aren't sampled; a negative barrier means that the Fermi level lies in the band, and its size is rough", "VASP supplied the band edges' small steps from the k-mesh to the true extrema, and the spin–orbit shift"], "electron_barrier_eV": 0.53, "hole_barrier_eV": 0.59, "hse06_band_gap_eV": 1.12, "interface_energy_J_per_m2": 1.11, "interface_energy_with_no_reservoir_J_per_m2": 1.17, "values_are": "means over the cells", "cells_without_a_result": 0, "barrier_standard_error_eV": 0.14, "barrier_standard_error_is": "from the 0.14 eV by which such a contact's cells usually scatter", "chemical_potentials_against_the_elements_eV": {"Si": 0.0, "Cu": -0.28, "S": -0.28}, "cells": [{"contact_face": "(0001)", "contact_strains_percent": [4.1, -6.7], "area_angstrom2": 83.7, "formula": "Cu41S43Si96", "electron_barrier_eV": 0.53, "hole_barrier_eV": 0.59, "interface_energy_J_per_m2": 1.11, "k_mesh": [4, 2, 1], "largest_force_eV_per_angstrom": 0.08, "relaxation_settled": true, "thickest_mixed_layer_angstrom": 0.6, "contact_atoms": 84, "contact_atoms_over_3.6_angstrom_from_the_semiconductors": 58, "structure_from_the_learned_potential": {"lattice_angstrom": [[3.846, 5.44, 0.0], [-11.539, 5.44, 0.0], [-4.769, 1.116, 40.657]], "species": ["S", "S", "S", "S", "S", "S", "S", "Cu", "Cu", "Cu", "Cu", "Cu", "Cu", "Cu", "Cu", "Cu", "S", "S", "S", "S", "Cu", "Cu", "Cu", "Cu", "Cu", "Si", "S", "S", "S", "Si", "S", "Si", "Si", "Si", "Si", "Si", "Si", "Si", "Si", "Si", "Si", "Si", "Si", "Si", "Si", "Si", "Si", "Si", "Si", "Si", "Si", "Si", "Si", "Si", "Si", "Si", "Si", "Si", "Si", "Si", "Si", "Si", "Si", "Si", "Si", "Si", "Si", "Si", "Si", "Si", "Si", "Si", "Si", "Si", "Si", "Si", "Si", "Si", "Si", "Si", "Si", "Si", "Si", "Si", "Si", "Si", "Si", "Si", "Si", "Si", "Si", "Si", "Si", "Si", "Si", "Si", "Si", "Si", "Si", "Si", "Si", "Si", "Si", "Si", "Si", "Si", "Si", "Si", "Si", "Si", "Si", "Si", "Si", "Si", "Si", "Si", "Si", "Si", "Si", "Si", "Cu", "Si", "Cu", "Si", "Si", "Si", "Si", "Cu", "Cu", "Cu", "S", "S", "S", "S", "S", "S", "S", "Cu", "Cu", "Cu", "Cu", "Cu", "Cu", "Cu", "Cu", "S", "S", "S", "S", "Cu", "Cu", "Cu", "Cu", "Cu", "Cu", "Cu", "S", "S", "S", "S", "S", "S", "S", "S", "S", "S", "S", "S", "S", "S", "S", "S", "S", "Cu", "Cu", "Cu", "Cu", "Cu", "Cu", "Cu"], "cartesian_positions_angstrom": [[-1.282, 0.451, -17.805], [-4.032, 2.507, -17.472], [-6.014, 9.296, -17.413], [-3.31, 6.489, -17.607], [-6.61, 5.628, -17.164], [-0.969, 4.113, -17.006], [2.081, 2.498, -16.185], [-0.22, -0.596, -16.248], [-4.005, 3.359, -15.55], [-5.888, 9.315, -15.204], [-3.384, 6.498, -15.429], [-7.71, 6.634, -15.489], [-5.605, 5.22, -15.261], [1.277, 1.047, -14.781], [-1.75, 4.435, -14.944], [1.863, 3.912, -14.466], [-4.076, 8.375, -14.413], [0.098, -0.631, -14.047], [-3.83, 4.744, -13.921], [-0.003, 4.666, -13.454], [-5.95, 7.309, -13.636], [-7.492, 4.987, -13.639], [-8.369, 7.238, -13.128], [-4.274, 4.211, -11.723], [-6.499, 6.022, -11.709], [-0.086, 3.742, -11.57], [-2.033, 7.949, -11.498], [1.529, 2.218, -11.56], [-1.941, 2.592, -11.452], [-7.564, 3.941, -11.513], [-7.389, 9.651, -11.181], [-5.772, 8.244, -11.381], [0.006, 5.361, -9.77], [-3.878, 5.35, -9.786], [-1.874, 1.302, -9.69], [-1.972, 6.723, -9.674], [-7.6, 10.869, -9.45], [-7.633, 5.462, -9.588], [-9.578, 6.794, -9.579], [-5.672, 6.816, -9.479], [-1.926, 2.693, -7.746], [-0.01, 4.092, -7.755], [-3.833, 4.083, -7.78], [-1.887, 8.128, -7.75], [1.933, 2.766, -7.701], [-7.652, 4.071, -7.68], [-7.683, 9.522, -7.566], [-5.758, 8.202, -7.604], [-5.732, 6.776, -5.742], [-1.909, 6.801, -5.786], [-9.603, 6.812, -5.779], [-1.928, 1.37, -5.782], [-7.676, 5.45, -5.768], [-3.819, 5.412, -5.804], [-11.537, 5.482, -5.711], [0.003, 5.432, -5.798], [-7.693, 4.08, -3.846], [-3.846, 4.08, -3.846], [-7.693, 9.519, -3.846], [0.0, 4.08, -3.846], [-5.77, 8.159, -3.846], [-5.77, 2.72, -3.846], [-9.616, 8.159, -3.846], [-1.923, 2.72, -3.846], [-5.77, 6.8, -1.923], [-1.923, 6.8, -1.923], [-9.616, 6.8, -1.923], [-1.923, 1.36, -1.923], [-7.693, 5.44, -1.923], [-3.846, 5.44, -1.923], [-11.539, 5.44, -1.923], [0.0, 5.44, -1.923], [-7.693, 4.08, 0.0], [-3.846, 4.08, 0.0], [-7.693, 9.519, 0.0], [0.0, 4.08, 0.0], [-5.77, 8.159, 0.0], [-5.77, 2.72, 0.0], [-9.616, 8.159, 0.0], [-1.923, 2.72, 0.0], [-5.77, 6.8, 1.923], [-1.923, 6.8, 1.923], [-9.616, 6.8, 1.923], [-1.923, 1.36, 1.923], [-7.693, 5.44, 1.923], [-3.846, 5.44, 1.923], [-11.539, 5.44, 1.923], [0.0, 5.44, 1.923], [-7.693, 4.08, 3.846], [-3.846, 4.08, 3.846], [-7.693, 9.519, 3.846], [0.0, 4.08, 3.846], [-5.77, 8.159, 3.846], [-5.77, 2.72, 3.846], [-9.616, 8.159, 3.846], [-1.923, 2.72, 3.846], [-5.79, 6.781, 5.736], [-1.938, 6.813, 5.791], [-9.602, 6.795, 5.793], [-1.946, 1.343, 5.748], [-7.697, 5.412, 5.785], [-3.862, 5.453, 5.752], [-11.542, 5.454, 5.768], [-0.026, 5.44, 5.781], [-7.7, 9.548, 7.706], [-1.975, 2.722, 7.643], [-0.007, 4.053, 7.694], [-9.616, 8.178, 7.715], [-7.736, 4.024, 7.723], [-3.86, 4.12, 7.688], [-5.83, 8.15, 7.629], [-1.901, 8.16, 7.748], [-11.521, 5.466, 9.639], [-1.907, 1.332, 9.554], [-7.805, 5.444, 9.623], [-5.876, 6.777, 9.518], [-3.888, 5.554, 9.574], [-1.836, 6.714, 9.652], [-0.028, 5.144, 9.778], [-9.648, 6.96, 9.737], [0.985, 3.334, 11.118], [-1.482, 3.136, 11.001], [-8.135, 9.639, 11.511], [-6.263, 8.195, 11.295], [-3.574, 4.148, 11.38], [-8.355, 4.262, 11.598], [-1.32, 7.881, 11.619], [0.591, 1.006, 11.84], [1.385, 5.683, 11.715], [-8.518, 7.339, 11.96], [-6.8, 3.301, 12.856], [-9.281, 5.521, 13.081], [-0.305, 6.597, 13.026], [2.274, 4.39, 13.541], [-6.221, 7.174, 13.204], [-0.68, 2.648, 12.952], [-3.504, 4.946, 13.379], [-5.809, 5.007, 14.159], [0.935, 3.814, 15.362], [-1.329, 4.868, 14.193], [-4.067, 7.13, 14.154], [-3.667, 2.888, 14.402], [-1.661, 1.108, 14.322], [-7.254, 8.964, 14.105], [-9.113, 5.356, 15.346], [-9.826, 7.345, 16.24], [-6.946, 5.338, 16.047], [-0.882, 4.729, 16.365], [-3.839, 7.044, 16.346], [-7.786, 7.376, 17.279], [-4.649, 8.952, 17.458], [0.948, 5.043, 17.818], [-11.166, 5.89, 17.433], [-1.654, 6.868, 16.439], [-2.241, 3.034, 17.723], [-5.056, 5.212, 17.521], [-4.226, 3.227, 16.465], [2.238, 6.56, 16.508], [-6.698, 9.236, 16.245], [-8.639, 9.722, 18.784], [-9.223, 5.474, 18.716], [0.239, 6.95, 19.021], [-0.267, 3.032, 19.006], [-6.555, 3.73, 18.757], [-3.083, 4.893, 18.953], [-5.956, 7.074, 18.711], [-8.713, 9.798, 20.819], [-9.433, 5.391, 20.7], [0.347, 7.045, 20.973], [-0.485, 2.986, 20.988], [-6.594, 3.676, 20.69], [-3.266, 4.698, 20.88], [-6.068, 6.995, 20.691], [-6.769, 9.071, 21.802], [-7.462, 5.428, 22.026], [-1.621, 0.923, 22.049], [-10.096, 8.286, 22.29], [-4.763, 3.194, 23.686], [-1.215, 5.054, 21.9], [-4.417, 6.908, 23.155]]}, "structure_relaxed_in_r2scan": {"lattice_angstrom": [[3.846, 5.44, 0.0], [-11.539, 5.44, 0.0], [-4.799, 1.149, 40.678]], "species": ["S", "S", "S", "S", "S", "S", "S", "Cu", "Cu", "Cu", "Cu", "Cu", "Cu", "Cu", "Cu", "Cu", "S", "S", "S", "S", "Cu", "Cu", "Cu", "Cu", "Cu", "Si", "S", "S", "S", "Si", "S", "Si", "Si", "Si", "Si", "Si", "Si", "Si", "Si", "Si", "Si", "Si", "Si", "Si", "Si", "Si", "Si", "Si", "Si", "Si", "Si", "Si", "Si", "Si", "Si", "Si", "Si", "Si", "Si", "Si", "Si", "Si", "Si", "Si", "Si", "Si", "Si", "Si", "Si", "Si", "Si", "Si", "Si", "Si", "Si", "Si", "Si", "Si", "Si", "Si", "Si", "Si", "Si", "Si", "Si", "Si", "Si", "Si", "Si", "Si", "Si", "Si", "Si", "Si", "Si", "Si", "Si", "Si", "Si", "Si", "Si", "Si", "Si", "Si", "Si", "Si", "Si", "Si", "Si", "Si", "Si", "Si", "Si", "Si", "Si", "Si", "Si", "Si", "Si", "Si", "Cu", "Si", "Cu", "Si", "Si", "Si", "Si", "Cu", "Cu", "Cu", "S", "S", "S", "S", "S", "S", "S", "Cu", "Cu", "Cu", "Cu", "Cu", "Cu", "Cu", "Cu", "S", "S", "S", "S", "Cu", "Cu", "Cu", "Cu", "Cu", "Cu", "Cu", "S", "S", "S", "S", "S", "S", "S", "S", "S", "S", "S", "S", "S", "S", "S", "S", "S", "Cu", "Cu", "Cu", "Cu", "Cu", "Cu", "Cu"], "cartesian_positions_angstrom": [[-1.31, 0.493, -17.762], [-4.034, 2.548, -17.492], [-6.024, 9.304, -17.41], [-3.321, 6.468, -17.645], [-6.617, 5.639, -17.156], [-0.971, 4.142, -16.985], [2.039, 2.527, -16.15], [-0.225, -0.644, -16.279], [-4.007, 3.33, -15.544], [-5.872, 9.318, -15.188], [-3.398, 6.48, -15.472], [-7.735, 6.652, -15.519], [-5.609, 5.23, -15.253], [1.299, 1.041, -14.767], [-1.756, 4.433, -14.919], [1.88, 3.943, -14.431], [-4.076, 8.335, -14.451], [0.104, -0.627, -14.058], [-3.835, 4.725, -13.92], [-0.004, 4.658, -13.435], [-5.944, 7.308, -13.642], [-7.543, 4.955, -13.663], [-8.379, 7.261, -13.147], [-4.228, 4.225, -11.702], [-6.532, 6.021, -11.735], [-0.086, 3.73, -11.546], [-2.018, 7.953, -11.507], [1.516, 2.187, -11.574], [-1.945, 2.581, -11.446], [-7.558, 3.93, -11.497], [-7.428, 9.605, -11.163], [-5.768, 8.244, -11.38], [0.008, 5.357, -9.76], [-3.882, 5.364, -9.776], [-1.879, 1.292, -9.672], [-1.973, 6.724, -9.672], [-7.593, 10.864, -9.447], [-7.638, 5.45, -9.586], [-9.586, 6.801, -9.568], [-5.689, 6.809, -9.481], [-1.932, 2.689, -7.744], [-0.016, 4.094, -7.742], [-3.833, 4.091, -7.784], [-1.883, 8.123, -7.751], [1.93, 2.771, -7.688], [-7.655, 4.066, -7.68], [-7.691, 9.53, -7.561], [-5.768, 8.198, -7.614], [-5.737, 6.782, -5.748], [-1.921, 6.802, -5.789], [-9.603, 6.807, -5.783], [-1.936, 1.374, -5.781], [-7.673, 5.442, -5.769], [-3.823, 5.402, -5.804], [-11.545, 5.481, -5.712], [-0.007, 5.432, -5.788], [-7.693, 4.08, -3.846], [-3.846, 4.08, -3.846], [-7.693, 9.519, -3.846], [0.0, 4.08, -3.846], [-5.77, 8.159, -3.846], [-5.77, 2.72, -3.846], [-9.616, 8.159, -3.846], [-1.923, 2.72, -3.846], [-5.77, 6.8, -1.923], [-1.923, 6.8, -1.923], [-9.616, 6.8, -1.923], [-1.923, 1.36, -1.923], [-7.693, 5.44, -1.923], [-3.846, 5.44, -1.923], [-11.539, 5.44, -1.923], [0.0, 5.44, -1.923], [-7.693, 4.08, 0.0], [-3.846, 4.08, 0.0], [-7.693, 9.519, 0.0], [0.0, 4.08, 0.0], [-5.77, 8.159, 0.0], [-5.77, 2.72, 0.0], [-9.616, 8.159, 0.0], [-1.923, 2.72, 0.0], [-5.77, 6.8, 1.923], [-1.923, 6.8, 1.923], [-9.616, 6.8, 1.923], [-1.923, 1.36, 1.923], [-7.693, 5.44, 1.923], [-3.846, 5.44, 1.923], [-11.539, 5.44, 1.923], [0.0, 5.44, 1.923], [-7.693, 4.08, 3.846], [-3.846, 4.08, 3.846], [-7.693, 9.519, 3.846], [0.0, 4.08, 3.846], [-5.77, 8.159, 3.846], [-5.77, 2.72, 3.846], [-9.616, 8.159, 3.846], [-1.923, 2.72, 3.846], [-5.788, 6.78, 5.741], [-1.925, 6.82, 5.786], [-9.605, 6.798, 5.785], [-1.93, 1.356, 5.749], [-7.701, 5.405, 5.792], [-3.851, 5.456, 5.757], [-11.536, 5.445, 5.777], [-0.012, 5.444, 5.769], [-7.688, 9.532, 7.7], [-1.956, 2.741, 7.637], [0.009, 4.068, 7.675], [-9.607, 8.169, 7.704], [-7.73, 4.037, 7.738], [-3.852, 4.124, 7.688], [-5.812, 8.126, 7.646], [-1.903, 8.165, 7.739], [-11.495, 5.458, 9.631], [-1.89, 1.3, 9.506], [-7.791, 5.449, 9.633], [-5.856, 6.764, 9.545], [-3.864, 5.542, 9.58], [-1.841, 6.726, 9.621], [0.018, 5.226, 9.727], [-9.644, 6.965, 9.731], [0.92, 3.386, 11.061], [-1.51, 3.043, 11.074], [-8.099, 9.655, 11.518], [-6.241, 8.186, 11.329], [-3.577, 4.141, 11.391], [-8.338, 4.268, 11.616], [-1.341, 7.875, 11.61], [0.635, 1.046, 11.824], [1.366, 5.724, 11.733], [-8.542, 7.38, 11.953], [-6.801, 3.279, 12.862], [-9.273, 5.543, 13.092], [-0.336, 6.601, 13.044], [2.231, 4.382, 13.498], [-6.192, 7.143, 13.224], [-0.689, 2.615, 13.024], [-3.496, 4.937, 13.391], [-5.794, 4.965, 14.174], [0.878, 3.781, 15.315], [-1.29, 4.738, 14.144], [-4.074, 7.097, 14.174], [-3.74, 2.89, 14.422], [-1.676, 1.055, 14.374], [-7.327, 8.921, 14.043], [-9.15, 5.452, 15.364], [-9.842, 7.392, 16.308], [-6.97, 5.216, 16.052], [-0.926, 4.687, 16.354], [-3.844, 7.014, 16.363], [-7.765, 7.355, 17.232], [-4.56, 8.997, 17.39], [0.914, 4.873, 17.837], [-11.174, 5.852, 17.455], [-1.637, 6.849, 16.504], [-2.263, 3.021, 17.736], [-5.039, 5.25, 17.527], [-4.218, 3.214, 16.508], [2.24, 6.508, 16.539], [-6.718, 9.217, 16.188], [-8.61, 9.778, 18.814], [-9.167, 5.454, 18.674], [0.287, 6.842, 18.96], [-0.302, 3.044, 19.028], [-6.447, 3.731, 18.756], [-3.003, 4.96, 18.94], [-5.94, 7.147, 18.67], [-8.726, 9.833, 20.848], [-9.353, 5.339, 20.669], [0.252, 6.89, 20.929], [-0.54, 3.0, 21.027], [-6.518, 3.69, 20.69], [-3.213, 4.78, 20.88], [-6.08, 7.051, 20.656], [-6.775, 9.06, 21.778], [-7.429, 5.458, 22.003], [-1.653, 1.001, 22.036], [-10.129, 8.336, 22.319], [-4.826, 3.233, 23.757], [-1.197, 5.163, 21.878], [-4.43, 6.993, 23.298]]}}], "notes_on_the_results": {"notes": ["the search could add or remove atoms at the chemical potentials given, as if from a reservoir, and the interface energy includes what that gained; had the two crystals been their only source, with pure elements left over, the same cells would give 1.17 J/m², or less if those elements reacted in turn"]}, "run_times": ["structure search with the learned potential PET-MAD (180 atoms): 923 s on 16 vCPUs (AMD EPYC).", "r²SCAN relaxation in our DFT code (180 atoms): 161 s on 16 vCPUs (AMD EPYC).", "r²SCAN single point in our DFT code (180 atoms): 808 s on 16 vCPUs (AMD EPYC)."]}